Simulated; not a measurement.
{"formula": "K2Li2CeS4", "space_group": "C2/m", "property": "Bader charges", "method": {"name": "r²SCAN, with Bader's analysis of the density", "program": "our DFT code", "known_error": "In our tests on over 100 crystals, our DFT code's and VASP's mean charges of an element differed by 0.01 e in the median, and by about 0.3 e at most, in perchlorates, where our DFT code's match a calculation with all the electrons."}, "notes": ["Sites are numbered by element in the order of the structure's list, and are given only where an element's atoms differ by 0.05 e or more.", "A Bader charge is not an oxidation state: in a salt it's usually smaller, and in an alloy it also counts how the atoms share the space.", "Our own script averages the atoms' charges, and gives any maximum of the density on a bond between two like atoms of a non-metal or metalloid to those atoms.", "The remaining notes are on the crystal's structure and ground state.", "r²SCAN leaves the 4f electron of trivalent Ce at the Fermi level, which can make an insulator a metal. A partly filled 4f shell has several states in r²SCAN, and a calculation can end in one that is up to 0.1 eV per atom above the lowest.", "The gap in r²SCAN is typically 20 to 30% too narrow, by our tests."], "caution": "The crystal's structure or ground state is in some doubt; see the notes after the results.", "structure": {"cell": {"a": 14.785, "b": 4.111, "c": 7.446, "beta": 110.44}, "sites": [["K", "4i", 0.1384, 0, 0.5623], ["Li", "4i", 0.3173, 0, 0.01], ["Ce", "2a", 0, 0, 0], ["S", "4i", 0.1963, 0, 0.1691], ["S", "4i", 0.4826, 0, 0.2323]], "relaxed_in": "r²SCAN", "starting_structure": "a calculated one from the Alexandria database"}, "values": {"mean_charges_e": {"K": 0.83, "Li": 0.87, "Ce": 1.96, "S": -1.34}, "charges_of_unlike_sites_e": {"S1": -1.43, "S2": -1.25}, "mean_basin_volumes_Å3": {"K": 22.1, "Li": 3.5, "Ce": 18.5, "S": 35.6}}, "ground_state": {"method": "r²SCAN", "program": "our DFT code", "energy_above_hull_meV_per_atom": 7, "magnetic_order": "none"}, "notes_on_the_results": {"notes": ["The remaining notes are on the crystal's structure and ground state.", "Its Ce comes out tetravalent, with no moment, which is doubtful in a compound without N, O, F or Cl: in our tests Ce was trivalent in all 30 such compounds that had a gap and a measured structure, though most of their formulas ask for that. So the real crystal, if it exists, may have moments on Ce, and then a narrower gap or none, whatever the method's usual error."]}, "run_times": {"this_property": ["Our DFT code, r²SCAN single point with Bader charges (9 atoms, 200 k-points): 34 s on 4 vCPUs (Intel Xeon)."]}}